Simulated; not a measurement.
{"formula": "CdH2SBr2", "space_group": "Cmc2_1", "property": "band gap", "method": {"name": "HSE06, without phonons or spin–orbit coupling, but for the values that name the coupling", "program": "dft", "known_error": "In our tests on 150 semiconductors to which it gave 1 to 4 eV, HSE06 missed the measured gap by 0.3 eV on average, and was up to about 1 eV too narrow in ionic ones."}, "notes": ["In our tests on 16 gaps under 4 eV, HSE06 with the coupling was 0.2 eV narrower than measured on average, and it can be 1 eV narrower in an ionic crystal.", "Coordinates of k are in the reciprocal axes of the conventional cell."], "values": {"band_gap_eV": 3.96, "gap_type": "indirect", "valence_top_at": "zone-boundary point k = (1, 0, 0)", "conduction_bottom_at": "Γ", "least_direct_gap_eV": 4.16, "least_direct_gap_at": "Γ", "band_gap_with_spin_orbit_eV": 3.88}, "structure": {"cell": {"a": 10.815, "b": 7.266, "c": 6.534}, "sites": [["Cd", "4a", 0, 0.1032, 0], ["H", "8b", 0.0909, 0.321, 0.3744], ["S", "4a", 0, 0.3856, 0.2505], ["Br", "8b", 0.1671, 0.1279, 0.6931]], "relaxed_in": "r²SCAN+rVV10", "starting_structure": "a calculated one from the Alexandria database"}, "ground_state": {"method": "r²SCAN+rVV10", "program": "dft", "energy_above_hull_meV_per_atom": 39, "band_gap_eV": 3.33, "magnetic_order": "none"}, "notes_on_the_results": {"notes": ["The gap with spin–orbit coupling is HSE06's, less the 0.08 eV that the coupling takes from the gap in r²SCAN on this structure."]}, "run_times": {"this_property": ["HSE06 single point with band energies (12 atoms, 3×3×3 k-mesh, bands at 6 k-points): 22 s on 16 vCPUs (Intel Xeon).", "r²SCAN single point, 2 runs (12 atoms): 14 s (48 k-points) and 15 s (150 k-points) on 4 vCPUs (Intel Xeon).", "r²SCAN single point with band energies, 2 runs (12 atoms, 48 k-points): 10 s (bands at 15 k-points) and 22 s (bands at 57 k-points) on 4 vCPUs (Intel Xeon).", "r²SCAN+SOC single point with band energies (12 atoms, 48 k-points, with a search for the band edges over many further k-points): 38 s on 16 vCPUs (Intel Xeon).", "Together these used 20 vCPU-minutes.", "Of these, the runs added for a study of the band edges with spin–orbit coupling (methods run: r²SCAN, r²SCAN+SOC) used 14 vCPU-minutes.", "A calculation may also rest on runs that weren't added for it."]}}